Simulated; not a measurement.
{"formula": "Rb2LaCeTe4", "space_group": "P2/m", "property": "electric field gradients and quadrupole couplings", "method": {"name": "r²SCAN+rVV10", "program": "dft", "known_error": "In our tests on 74 crystals, none a known magnet or with a U, 83 quadrupole couplings lay typically 10% from the measured ones, but small ones can be far off, and in four salts with nearly degenerate d orbitals Fe's Mössbauer splittings were mostly 1.6 to 3 times too large."}, "notes": ["The gradients are for atoms at rest. Vzz is the tensor's principal value of largest size. A coupling is the size of eQVzz/h, for the isotope's tabulated quadrupole moment Q (Stone, IAEA, INDC(NDS)-0833, 2021). A site's number counts its element's sites in the structure's order.", "Spin–orbit coupling is left out, which can move the gradients at and beside Ce and Te. In our tests it moved some heavy elements' by next to nothing, and Bi's in Bi₂Se₃ by over half.", "The gradients are those of the magnetic state, whose order, uneven filling of the orbitals or slight distortion can give a site a gradient or an asymmetry that the structure's symmetry forbids. Where it makes a site's atoms differ, the largest is given. An NQR line leaves out the hyperfine field of that order, which would split it.", "The remaining notes are on the crystal's structure and ground state.", "r²SCAN leaves the 4f electron of trivalent Ce at the Fermi level, which can make an insulator a metal. A partly filled 4f shell has several states in r²SCAN, and a calculation can end in one that is up to 0.1 eV per atom above the lowest.", "r²SCAN+rVV10 can choose the wrong magnetic order, or give one to a crystal that really has none."], "caution": "The crystal's structure or ground state is in some doubt; see the notes after the results.", "structure": {"cell": {"a": 8.127, "b": 4.692, "c": 8.837, "beta": 107.84}, "sites": [["Rb", "1a", 0, 0, 0], ["Rb", "1e", 0.5, 0.5, 0], ["La", "1f", 0, 0.5, 0.5], ["Ce", "1g", 0.5, 0, 0.5], ["Te", "2m", 0.2386, 0, 0.7096], ["Te", "2n", 0.2659, 0.5, 0.2915]], "relaxed_in": "r²SCAN+rVV10", "starting_structure": "a calculated one from the Alexandria database"}, "values": {"sites": {"Rb1": {"Vzz_1e21_V_per_m2": -2.55, "asymmetry": 0.04, "isotope": "87Rb", "quadrupole_coupling_size_MHz": 8.25, "highest_NQR_line_MHz": 4.12}, "Rb2": {"Vzz_1e21_V_per_m2": -2.64, "asymmetry": 0.04, "isotope": "87Rb", "quadrupole_coupling_size_MHz": 8.51, "highest_NQR_line_MHz": 4.26}, "La": {"Vzz_1e21_V_per_m2": 2.07, "asymmetry": 0.13, "Vzz_axis": "at 54° to its shortest bond (to Te)", "isotope": "139La", "quadrupole_coupling_size_MHz": 10.3, "highest_NQR_line_MHz": 2.21}, "Ce": {"Vzz_1e21_V_per_m2": null}, "Te1": {"Vzz_1e21_V_per_m2": 0.8, "asymmetry": 0.73}, "Te2": {"Vzz_1e21_V_per_m2": -0.77, "asymmetry": 0.06}}}, "ground_state": {"method": "r²SCAN+rVV10", "program": "dft", "energy_above_hull_meV_per_atom": 0, "magnetic_order": "antiferromagnetic"}, "notes_on_the_results": {"notes": ["In 10²¹ V/m², Vzz comes out as +1.43 (asymmetry 0.10) at Ce. That isn't given as a value, since the f shell may be partly filled, and this calculation can't be relied on for which of its orbitals are filled.", "The remaining notes are on the crystal's structure and ground state.", "Beside the open 4f shell of trivalent Ce, the gap in r²SCAN+rVV10 usually opens at the 4f levels, and one of this size was typically a third of HSE06's in our tests."]}, "run_times": {"this_property": ["r²SCAN+rVV10 single point with electric field gradients (16 atoms, 60 k-points, spin-polarised): 32 s on 16 vCPUs (AMD EPYC)."]}}